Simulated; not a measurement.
{"property": "core-level binding energies and their shifts (XPS)", "surface": "bare W(110)", "species": "W(CO)6 (hexacarbonyltungsten), adsorbed whole. Its W is bonded to 1 W of the surface; 3 of its C are each bonded to 3 W of the surface; 2 of its O are each bonded to 2 W of the surface; 1 of its O is bonded to 1 W of the surface.", "structure_from": "r²SCAN+rVV10 in our DFT code relaxed it, after a search with a learned potential. It's the lowest structure found in which the adsorbate stays whole, but the search also met a lower product of a reaction. In that functional it lies at -5.54 eV from the clean slab and the free adsorbate.", "series": ["Core levels after adsorption of the metal carbonyls on bare W(110), changing the metal", "Core levels after adsorption of compounds of W on bare W(110), changing the ligands", "Core levels after adsorption of W(CO)6 on the close-packed faces of bare metals, changing the metal", "Core levels after adsorption of W(CO)6 on the metals, nitrides and oxides that meet in selective deposition, changing the surface"], "slab": "The slab was cut from the bulk crystal, with 4 atomic layers. The lowest 2 are held at the bulk's places. Here its cell has 65 W, 6 C and 6 O in all, on 1.13 nm², which makes 0.88 of the added species per nm².", "definition": "A binding energy is the energy that takes one electron out of that atom's core shell, with the other electrons relaxed and the nuclei held, as in the main line of an X-ray photoelectron spectrum (XPS). It counts from the Fermi level. For a shift from a gas, the clean face's work function is added. A shift is this line less the other, so that a positive one is a higher binding energy. Its initial-state part is the change in the depth of the shell's Kohn–Sham level without a hole, and its final-state part is the rest, which is negative where the hole is better screened. Satellites, multiplets and vibrations are left out.", "method": "Plane-wave PAW DFT in VASP 6.6.1, in r²SCAN, RPBE and PBEsol, all on that one structure, with a cutoff of 450 eV, real-space projectors, Gaussian smearing of 0.15 eV, a Γ-centred 3×3 mesh, and the Coulomb kernel cut off across the vacuum. The PAW files are W_sv_GW, C and O. Each energy is the difference of two self-consistent total energies, with and without the hole (ΔSCF). The hole is spherical and has no spin, and the rest of the core is frozen. The runs have no spin. The electron goes to the Fermi level. Our own classical correction, for a charge and its mirror image with the calculated dipole, takes out the repulsion of the hole's periodic images. Charges are Bader's, from critic2, and count the hole's own. They're only a rough guide to a shift, since a hole makes its atom's basin swell, and the border between two atoms of one element moves easily. So a species' gain of Bader electrons overstates what the hole draws from the slab, most of all where its atom is bonded to the surface. A bond here is a distance within about 0.4 Å of the sum of two covalent radii.", "scale": "The calculation gives only differences, so each functional is made to match one measured line of each element, which no shift depends on: W 4f7/2 at 31.4 eV from the Fermi level in tungsten (as given by the X-Ray Data Booklet); O 1s at 539.9 eV in H2O gas (as given by Ozaki et al., 2016); C 1s at 290.84 eV in CH4 gas (as given by Wang and Chong, 2025).", "known_errors": "Our lab check was on faces of metals, clean and with atoms or small molecules. r²SCAN missed 19 measured shifts of the substrate's own top atoms by 0.07 eV on average, or 20% of their mean size (RPBE by 0.06 eV and PBEsol by 0.06 eV), and by 0.1 at most, and had the right sign in 15 of the 15 of 0.2 eV or more. It missed 34 binding energies by 0.20 eV on average, or 0.05% (RPBE by 0.26 eV and PBEsol by 0.27 eV), and by 0.7 at most. In a change of those from one species or surface to another it missed by 0.29 eV, or 23% of the changes' mean size. That met our own marks. It had no case like this one, with such a species on this sort of substrate, so these values' errors may be larger. A transition metal's own line in a compound is less sure: r²SCAN missed 6 measured shifts of Ti, Cr, Fe and Co between gases by 0.45 eV on average, or 18% (HSE06 by 0.30 eV). On the molecules by which we chose the PAW files, r²SCAN's shifts differed on average from those of all-electron PySCF, whose whole core relaxes, by 0.07 eV for W (1%; 4 molecules; 0.03 eV in the final-state part alone), 0.03 eV for O (2%; 8 molecules; 0.05 eV in the final-state part alone) and 0.05 eV for C (1%; 10 molecules; 0.03 eV in the final-state part alone). In tests on Al, Cu or Ru, a line moved by 0.02 eV on average and 0.07 at most with the holes twice as far apart, at the same coverage (6 holes, in PBEsol); by 0.01 eV on average and 0.02 at most with a finer k-mesh (6 holes, in PBEsol); by 0.04 eV on average and 0.14 at most with a cutoff of 600 eV and exact projectors (6 holes, in r²SCAN). At the top of a tall species the holes' distance moved one by 0.11 eV. No thicker slab of a metal was tested. No shift of a surface species from a free molecule was checked against measurements, and such a one also has the error of the face's vacuum level. The lines are for this coverage, and include the field of the species in the other cells. In three PBEsol tests outside metals, a quarter of the coverage moved a line by 0.14 to 0.37 eV, or 14 to 27% of the species' change to the vacuum level. A line also depends on its structure: bonds 0.02 Å shorter moved one molecule's Hf 4f by 0.22 eV.", "doubts_on_the_structure": ["It counts as whole, but has 1 W–C bond stretched by over 18%, and so has gone part of the way to a reaction."], "not_calculated": "The lines of 1 further sort of atom in or beside the species.", "substrate": {"about": "Its own lines are of a hole in a supercell of 64 atoms of the bulk crystal, at the slab's calculated lattice. The scales' crystals have lattices of their own, so even a pure metal's line can differ a little from the one that sets its scale.", "binding_energy_eV": {"W 4f7/2": {"r²SCAN": 31.39, "RPBE": 31.39, "PBEsol": 31.39}}, "clean_face's_work_function_eV": {"r²SCAN": 4.92, "RPBE": 4.68, "PBEsol": 4.92}, "work_function_with_the_species_in_r²SCAN_eV": 5.11}, "lines": [{"line": "W 4f7/2", "atom": "W1", "which_is": "W in W(CO)6, bonded to 6 C, and to W of the surface", "atoms_like_it_with_itself": 1, "bond_lengths_ang": {"C": [2.0, 2.03, 2.03, 2.23, 2.31, 2.59], "surface W": [2.71]}, "height_over_the_clean_face's_outermost_heavy_atom_ang": 2.3, "binding_energy_eV": {"r²SCAN": 31.45, "RPBE": 31.47, "PBEsol": 31.45}, "shifts": [{"from": "the substrate's own line", "eV": {"r²SCAN": 0.06, "RPBE": 0.08, "PBEsol": 0.06}, "initial-state_part_in_r²SCAN_eV": -0.17, "final-state_part_in_r²SCAN_eV": 0.23}], "in_r²SCAN": {"bader_charge_without_and_with_the_hole_e": [1.33, 0.95], "species'_gain_of_bader_electrons_with_the_hole": 1.02, "correction_for_the_hole's_images_already_included_eV": 0.0}}, {"line": "O 1s", "atom": "O2", "which_is": "O in W(CO)6, bonded to C, and to 2 W of the surface", "atoms_like_it_with_itself": 2, "bond_lengths_ang": {"C": [1.38], "surface W": [2.1, 2.37]}, "height_over_the_clean_face's_outermost_heavy_atom_ang": 1.8, "binding_energy_eV": {"r²SCAN": 531.23, "RPBE": 531.29, "PBEsol": 531.47}, "in_r²SCAN": {"bader_charge_without_and_with_the_hole_e": [-1.13, -0.75], "species'_gain_of_bader_electrons_with_the_hole": 0.81, "correction_for_the_hole's_images_already_included_eV": 0.0}}, {"line": "C 1s", "atom": "C3", "which_is": "C in W(CO)6, bonded to O and W, and to 3 W of the surface", "atoms_like_it_with_itself": 2, "bond_lengths_ang": {"O": [1.38], "W": [2.59], "surface W": [2.02, 2.24, 2.29]}, "height_over_the_clean_face's_outermost_heavy_atom_ang": 1.3, "binding_energy_eV": {"r²SCAN": 284.3, "RPBE": 284.38, "PBEsol": 284.6}, "in_r²SCAN": {"bader_charge_without_and_with_the_hole_e": [-0.33, -0.79], "species'_gain_of_bader_electrons_with_the_hole": 1.05, "correction_for_the_hole's_images_already_included_eV": 0.0}}, {"line": "C 1s", "atom": "C4", "which_is": "C in W(CO)6, bonded to O and W, and to 3 W of the surface", "atoms_like_it_with_itself": 1, "bond_lengths_ang": {"O": [1.27], "W": [2.23], "surface W": [2.08, 2.36, 2.65]}, "height_over_the_clean_face's_outermost_heavy_atom_ang": 1.7, "binding_energy_eV": {"r²SCAN": 284.97, "RPBE": 284.97, "PBEsol": 285.18}, "in_r²SCAN": {"bader_charge_without_and_with_the_hole_e": [0.09, -0.55], "species'_gain_of_bader_electrons_with_the_hole": 1.06, "correction_for_the_hole's_images_already_included_eV": 0.0}}, {"line": "O 1s", "atom": "O5", "which_is": "O in W(CO)6, bonded to C, and to W of the surface", "atoms_like_it_with_itself": 1, "bond_lengths_ang": {"C": [1.27], "surface W": [2.14]}, "height_over_the_clean_face's_outermost_heavy_atom_ang": 2.2, "binding_energy_eV": {"r²SCAN": 531.02, "RPBE": 531.05, "PBEsol": 531.21}, "in_r²SCAN": {"bader_charge_without_and_with_the_hole_e": [-1.17, -0.77], "species'_gain_of_bader_electrons_with_the_hole": 0.87, "correction_for_the_hole's_images_already_included_eV": 0.0}}, {"line": "O 1s", "atom": "O6", "which_is": "O in W(CO)6, bonded to C", "atoms_like_it_with_itself": 3, "bond_lengths_ang": {"C": [1.14]}, "height_over_the_clean_face's_outermost_heavy_atom_ang": 4.2, "doubt": "The hole draws much of an electron from the slab, although it lies over 4 Å above the surface. That state may be weak in a spectrum, whose main line would then lie higher.", "binding_energy_eV": {"r²SCAN": 532.59, "RPBE": 532.52, "PBEsol": 532.6}, "in_r²SCAN": {"bader_charge_without_and_with_the_hole_e": [-1.11, -0.71], "species'_gain_of_bader_electrons_with_the_hole": 0.86, "range_of_the_like_atoms'_initial-state_shifts_from_this_one_eV": [-0.01, 0.21], "correction_for_the_hole's_images_already_included_eV": -0.02}}, {"line": "C 1s", "atom": "C7", "which_is": "C in W(CO)6, bonded to O and W", "atoms_like_it_with_itself": 3, "bond_lengths_ang": {"O": [1.14], "W": [2.0]}, "height_over_the_clean_face's_outermost_heavy_atom_ang": 3.6, "binding_energy_eV": {"r²SCAN": 286.03, "RPBE": 285.84, "PBEsol": 286.05}, "in_r²SCAN": {"bader_charge_without_and_with_the_hole_e": [0.9, 0.25], "species'_gain_of_bader_electrons_with_the_hole": 0.93, "range_of_the_like_atoms'_initial-state_shifts_from_this_one_eV": [-0.07, 0.16], "correction_for_the_hole's_images_already_included_eV": 0.0}}, {"line": "W 4f7/2", "atom": "W8", "which_is": "surface W bonded to 10 W, and to 2 C and W of the species", "atoms_like_it_with_itself": 1, "bond_lengths_ang": {"W": "2.68 to 3.34", "species C": [2.24, 2.26], "species W": [2.71]}, "height_over_the_clean_face's_outermost_heavy_atom_ang": 0.1, "binding_energy_eV": {"r²SCAN": 31.45, "RPBE": 31.44, "PBEsol": 31.44}, "shifts": [{"from": "the substrate's own line", "eV": {"r²SCAN": 0.06, "RPBE": 0.05, "PBEsol": 0.05}, "initial-state_part_in_r²SCAN_eV": 0.15, "final-state_part_in_r²SCAN_eV": -0.09}], "in_r²SCAN": {"bader_charge_without_and_with_the_hole_e": [0.51, -0.07], "correction_for_the_hole's_images_already_included_eV": 0.0}}, {"line": "W 4f7/2", "atom": "W9", "which_is": "surface W bonded to 10 W, and to O and C of the species", "atoms_like_it_with_itself": 3, "bond_lengths_ang": {"W": "2.68 to 3.34", "species O": [2.1], "species C": [2.29]}, "height_over_the_clean_face's_outermost_heavy_atom_ang": 0.1, "binding_energy_eV": {"r²SCAN": 31.51, "RPBE": 31.49, "PBEsol": 31.49}, "shifts": [{"from": "the substrate's own line", "eV": {"r²SCAN": 0.12, "RPBE": 0.1, "PBEsol": 0.1}, "initial-state_part_in_r²SCAN_eV": 0.24, "final-state_part_in_r²SCAN_eV": -0.12}], "in_r²SCAN": {"bader_charge_without_and_with_the_hole_e": [0.35, -0.2], "range_of_the_like_atoms'_initial-state_shifts_from_this_one_eV": [-0.07, 0.1], "correction_for_the_hole's_images_already_included_eV": 0.0}}, {"line": "W 4f7/2", "atom": "W10", "which_is": "surface W bonded to 10 W, and to 2 C of the species", "atoms_like_it_with_itself": 1, "bond_lengths_ang": {"W": "2.67 to 3.33", "species C": [2.05, 2.65]}, "height_over_the_clean_face's_outermost_heavy_atom_ang": 0.0, "binding_energy_eV": {"r²SCAN": 31.06, "RPBE": 31.08, "PBEsol": 31.08}, "shifts": [{"from": "the substrate's own line", "eV": {"r²SCAN": -0.33, "RPBE": -0.31, "PBEsol": -0.31}, "initial-state_part_in_r²SCAN_eV": -0.25, "final-state_part_in_r²SCAN_eV": -0.08}], "in_r²SCAN": {"bader_charge_without_and_with_the_hole_e": [0.33, -0.27], "correction_for_the_hole's_images_already_included_eV": 0.0}}, {"line": "W 4f7/2", "atom": "W11", "which_is": "surface W bonded to 10 W, and to O of the species", "atoms_like_it_with_itself": 2, "bond_lengths_ang": {"W": "2.69 to 3.19", "species O": [2.37]}, "height_over_the_clean_face's_outermost_heavy_atom_ang": 0.1, "binding_energy_eV": {"r²SCAN": 31.38, "RPBE": 31.37, "PBEsol": 31.39}, "shifts": [{"from": "the substrate's own line", "eV": {"r²SCAN": -0.02, "RPBE": -0.02, "PBEsol": 0.0}, "initial-state_part_in_r²SCAN_eV": 0.18, "final-state_part_in_r²SCAN_eV": -0.2}], "in_r²SCAN": {"bader_charge_without_and_with_the_hole_e": [0.19, -0.35], "correction_for_the_hole's_images_already_included_eV": 0.0}}], "agreement_of_the_functionals": {"shifts_whose_sign_they_agree_on": 1, "shifts_whose_sign_they_disagree_on": 0, "other_shifts_within_0.1_eV_of_zero_in_one_or_more": 4, "their_mean_span": "0.02 eV, or 15% of the shifts' mean size"}, "clean_face's_top_atoms'_binding_energies_in_r²SCAN_eV": ["W bonded to 10 W, 0.0 Å deep: 31.16", "W bonded to 14 W, 2.2 Å deep: 31.40"], "structure": {"about": "In Å, with z along the outward normal. The atoms with lines are numbered, and the rest of the species and the slab's nearest atoms follow.", "cell_ang": [[10.951, 0.0, 0.0], [-3.65, 10.325, 0.0], [0.0, 0.0, 21.0]], "atoms": ["W1 0.00 0.00 0.00", "O2 -3.70 0.08 -0.53", "C3 -2.39 0.19 -0.96", "C4 1.85 1.08 -0.61", "O5 2.98 1.39 -0.11", "O6 2.31 -0.90 1.94", "C7 1.46 -0.57 1.25", "W8 -1.09 -1.13 -2.21", "W9 -3.77 -1.13 -2.24", "W10 1.74 -0.96 -2.31", "W11 -4.68 1.48 -2.18", "C -1.24 -1.09 1.20", "O -1.92 -1.72 1.85", "C 0.59 -2.01 -0.97", "O 0.96 -3.28 -0.57", "C -0.49 1.68 1.02", "O -0.75 2.63 1.61", "W -1.85 1.61 -2.29", "W 0.79 1.62 -2.32", "W -0.20 -3.67 -2.28", "W 3.59 1.51 -2.16", "W 2.57 -3.63 -2.18", "W 4.41 -1.08 -2.33", "W 2.64 0.29 -4.51", "W -2.87 -3.65 -2.33", "W -5.58 0.25 -4.43", "W -4.70 -2.35 -4.49", "W -1.97 -2.36 -4.48", "W 0.77 -2.33 -4.47", "W -5.57 4.07 -2.33", "W -2.85 0.23 -4.46", "W -3.74 2.80 -4.45", "W -0.13 0.25 -4.48", "W 3.50 -2.32 -4.46", "W -5.64 -3.61 -2.32", "W -2.85 4.07 -2.32", "W -6.47 2.81 -4.46", "W -4.69 -6.18 -2.35"]}, "run_times": ["the ground state of a slab in VASP, in PBEsol and then RPBE and then r²SCAN (77 atoms): 7,351 s on 16 vCPUs (AMD EPYC).", "a core hole of a slab in VASP, in PBEsol and then RPBE and then r²SCAN, 11 runs (77 atoms): 4,147 to 10,559 s each on 16 vCPUs (AMD EPYC, Intel Xeon)."]}